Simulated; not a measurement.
{"formula": "La3Si2O8Cl", "space_group": "C2/c", "property": "Seebeck coefficient against doping and temperature", "of": {"carriers": "electrons"}, "method": {"name": "Boltzmann equation at a constant relaxation time, on r²SCAN's bands with spin–orbit coupling", "program": "The DFT code and BoltzTraP2 26.3.1", "known_error": "In our only tests with gaps over 1 eV in r²SCAN, on three oxides and TiCoSb, whose gaps reach 2.2 eV, it fell short of all 14 measured coefficients, typically by a third. Our checks add no k-points between the lines that a note describes, so a value can occasionally be off by several times what they show, above all where many bands cross near an edge, as in a supercell."}, "notes": ["Each mass is that of one parabolic band with as many electrons and the same conductivity or Seebeck coefficient.", "While one sign of carrier conducts, the coefficient depends on how the relaxation time changes with energy, and not on its length. The second set of values has scattering in proportion to the density of states, which in doped crystals missed measurements by more, nearly always falling short, and sometimes had the wrong sign.", "Doping only moves the Fermi level in the static crystal's bands, which is crude at 10²¹ per cm³. Phonon drag and polarons are left out, and whether the crystal can be so doped or so heated isn't calculated.", "The remaining notes are on the crystal's structure and ground state.", "The gap in r²SCAN is typically 20 to 30% too narrow, by our tests."], "caution": "Some of these results are doubtful; see the notes after them.", "structure": {"cell": {"a": 14.547, "b": 6.53, "c": 8.855, "beta": 98.39}, "sites": [["La", "4e", 0, 0.0676, 0.25], ["La", "8f", 0.1849, 0.3963, 0.67], ["Si", "8f", 0.1583, 0.0557, 0.0265], ["O", "8f", 0.0789, 0.1209, 0.5323], ["O", "8f", 0.145, 0.2354, 0.1467], ["O", "8f", 0.1545, 0.1175, 0.8486], ["O", "8f", 0.2412, 0.4435, 0.4187], ["Cl", "4e", 0, 0.5257, 0.25]], "relaxed_in": "r²SCAN", "starting_structure": "a measured one from the Crystallography Open Database"}, "values": {"net_doping_per_cm3": [1e+18, 1e+19, 1e+20, 1e+21], "seebeck_coefficient_microvolt_per_K": {"300 K": [-804, -606, -407, -206], "600 K": [-842, -643, -445, -244], "900 K": [-869, -670, -472, -272]}, "seebeck_coefficient_with_scattering_by_density_of_states_microvolt_per_K": {"300 K": [-789, -590, -392, -191], "600 K": [-831, -633, -434, -233], "900 K": [-859, -660, -462, -262]}, "seebeck_coefficient_by_axis_microvolt_per_K": {"best conducting": {"300 K": [-807, -609, -410, -209], "600 K": [-840, -642, -443, -242], "900 K": [-863, -664, -466, -266]}, "second": {"300 K": [-787, -588, -390, -190], "600 K": [-842, -643, -445, -246], "900 K": [-881, -683, -484, -286]}, "third": {"300 K": [-872, -673, -474, -272], "600 K": [-914, -716, -517, -319], "900 K": [-993, -794, -596, -400]}}, "conductivity_over_relaxation_time_1e18_per_ohm_m_s": {"300 K": [0.00047, 0.0047, 0.046, 0.42], "600 K": [0.00021, 0.0021, 0.021, 0.2], "900 K": [0.00013, 0.0013, 0.013, 0.12]}, "conductivity_over_relaxation_time_by_axis_1e18_per_ohm_m_s": {"best conducting": {"300 K": [0.0012, 0.012, 0.11, 1.1], "600 K": [0.00052, 0.0052, 0.052, 0.49], "900 K": [0.00031, 0.0031, 0.031, 0.29]}, "second": {"300 K": [0.00023, 0.0023, 0.023, 0.2], "600 K": [9.7e-05, 0.00097, 0.0096, 0.09], "900 K": [6e-05, 0.0006, 0.006, 0.057]}, "third": {"300 K": [1.3e-05, 0.00013, 0.0013, 0.013], "600 K": [9.7e-06, 9.7e-05, 0.00097, 0.0095], "900 K": [9.2e-06, 9.2e-05, 0.00092, 0.0091]}}, "fermi_level_above_the_conduction_band_bottom_eV": {"300 K": [-0.21, -0.15, -0.09, -0.03], "600 K": [-0.46, -0.34, -0.22, -0.1], "900 K": [-0.73, -0.55, -0.37, -0.19]}, "conductivity_mass_in_electron_masses": {"300 K": [60, 60, 61, 67], "600 K": [130, 130, 140, 140], "900 K": [220, 220, 220, 240]}, "seebeck_mass_in_electron_masses": {"300 K": [11, 11, 11, 10], "600 K": [7.4, 7.4, 7.4, 7.0], "900 K": [6.1, 6.1, 6.1, 5.8]}, "highest_power_factor_over_relaxation_time_1e10_W_per_m_K2_s": {"300 K": 1.8, "600 K": 1.2, "900 K": 0.88}, "doping_at_that_power_factor_per_cm3": {"300 K": 1e+21, "600 K": 1e+21, "900 K": 1e+21}, "seebeck_coefficient_at_that_power_factor_microvolt_per_K": {"300 K": -206, "600 K": -244, "900 K": -272}, "gap_of_these_bands_eV": 5.21}, "ground_state": {"method": "r²SCAN", "program": "dft", "energy_above_hull_meV_per_atom": 0, "magnetic_order": "none"}, "notes_on_the_results": {"notes": ["The electrons are so heavy that they may hop rather than move in bands, which the calculation assumes.", "The bands have a gap of 5.21 eV, against a gap of 5.30 eV without spin–orbit coupling. r²SCAN puts empty f bands too low and filled ones too high, so these results would be unreliable if the narrow f bands of La lay near a band edge, which this calculation doesn't tell.", "Within 0.3 eV of their bottom, the conduction bands have minima at the zone-boundary point k = (0.5, 0.5, 0) (one valley), at the zone-boundary point k = (0.5, 0.5, −0.5) (one valley, 0.02 eV higher), at the zone-boundary point k = (0.5, 0.5, 0) (one valley, 0.06 eV higher), at the zone-boundary point k = (0.5, 0.5, −0.5) (one valley, 0.08 eV higher) and further off at other points. Here k is in the reciprocal axes of the conventional cell. Valleys with a barrier of under 15 meV between them count as one. Where two bands cross, the interpolation can make the crossing look like a valley.", "The sums count the calculated bands' states within 1.2 eV of the band edges, with BoltzTraP2's limit on the Fermi function's argument (fd._FD_XMAX) set to 60. For the second set, our script finds the mean squared velocity at each energy in bins of 0.005 meV, on up to eight randomly shifted k-meshes. Some of the higher conduction bands in that range were left out, which can make the values at 900 K slightly off.", "BoltzTraP2 interpolated the bands from 874 k-points that symmetry leaves distinct, and misses further points near the edges by about 1 meV. The crystal's lattice planes lie up to 8.8 Å apart, so each k-point near a band edge was put on a line of 16 across the zone, at right angles to those planes. As a check, the sums were repeated with lines of half as many, and with a Fourier series that is smoother from one line to the next, each time with other random shifts. That changes the given tables of Seebeck coefficients and conductivities by 2% or less, with a coefficient's size taken as at least 86 μV/K and at most 500.", "The values without an axis are for grains of all orientations side by side. In so low a symmetry the axes are the conductivity's principal ones, which are found anew at each doping and temperature. It can conduct under 5% as well along the third as it does at best, so the coefficient there is of little use.", "The highest power factor is sought among the dopings of 10¹⁷ to 10²¹ per cm³ that give the coefficient the carriers' own sign, and leave the Fermi level within 0.5 eV of the gap. At 300, 600 and 900 K it is still rising at one of those limits."]}, "run_times": {"this_property": ["r²SCAN+SOC single point with band energies, 2 runs (28 atoms, 30 k-points): 19 s (bands at 31 k-points) and 81 s (bands at 70 k-points) on 16 vCPUs.", "r²SCAN+SOC single point with band energies, 5 runs (28 atoms, 30 k-points): from 2.5 min to 5.9 min (both of those: bands at 162 k-points) on 16 vCPUs (Intel Xeon), summing to 22 min.", "BoltzTraP2, band interpolation and Boltzmann transport, 3 runs (28 atoms, 48 bands): from 29 s to 55 s (both of those: 874 irreducible k-points) on 4 vCPUs, summing to 1.9 min.", "BoltzTraP2, band interpolation and search for valleys (28 atoms, 48 bands, 69 irreducible k-points): 2 s on 4 vCPUs (AMD EPYC).", "Together these used 6.4 vCPU-hours."]}}